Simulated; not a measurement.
{"formula": "ZnP2O6", "space_group": "Cc", "property": "phonon spectrum", "method": {"name": "harmonic phonons by finite displacements in r²SCAN", "program": "The DFT code for the forces and phonopy 4.13 for the dynamical matrices, with our own scripts for the force constants, their interpolation and the sums", "known_error": "In our tests of r²SCAN on insulators without moments, the highest optical frequency at Γ, without any longitudinal shift, was typically 1.3% from the measured one (91 crystals) and the entropy at 298 K 1.2% (62), with nine in ten within about 6 and 4%, but one soft polar mode was 30% too low. Those tests had phonopy's usual interpolation, and not this one, which hasn't been tested against measurement. It's least sure for the softest sound waves, which it can make too stiff or too soft, and so for the displacements, above all in layers, chains or molecules."}, "notes": ["The force constants are from frozen waves at 6 distinct wavevectors, on a superlattice that is at least 10 Å across.", "The LO–TO splitting is from Born charges and ε∞ found by perturbation theory with r²SCAN.", "The optical frequencies at Γ are without the shift of the longitudinal modes.", "The sums over the modes are given whether or not the crystal survives to each temperature, and leave out anharmonicity and thermal expansion.", "An instability between the calculated wavevectors could be missed, as could a weak one to a uniform strain.", "The Debye temperature is that of a Debye spectrum with the same mean frequency, and can lie far from the usual one, which rests on the sound waves.", "Wavevectors q are in the reciprocal axes of the conventional cell.", "The remaining notes are on the crystal's structure and ground state.", "A real form can lie above another if it is made at high pressure or temperature. DFT can also misrank two forms, as r²SCAN puts rutile above anatase, and hcp Co above bcc.", "The gap in r²SCAN is typically 20 to 30% too narrow, by our tests."], "caution": "The crystal's structure or ground state is in some doubt; see the notes after the results.", "values": {"has_imaginary_modes": false, "highest_frequency_cm-1": 1352, "optical_frequencies_at_gamma_cm-1": [25, 30, 44, 47, 49, 62, 66, 81, 86, 94, 97, 98, 107, 112, 113, 121, 126, 141, 146, 152, 162, 168, 170, 180, 193, 203, 206, 219, 223, 226, 230, 244, 244, 252, 254, 272, 279, 302, 306, 323, 328, 355, 357, 359, 364, 370, 370, 401, 408, 413, 414, 424, 434, 437, 447, 449, 454, 458, 479, 494, 500, 512, 520, 531, 534, 537, 552, 559, 565, 583, 595, 619, 623, 695, 703, 714, 732, 741, 763, 772, 782, 901, 997, 1009, 1013, 1038, 1046, 1070, 1074, 1091, 1096, 1127, 1137, 1171, 1186, 1199, 1206, 1219, 1227, 1258, 1261, 1275, 1276, 1297, 1326], "highest_longitudinal_frequency_at_gamma_cm-1": 1343, "frequencies_at_zone_boundary_cm-1": {"q = (0, 0, 1/2)": [20, 20, 27, 27, 39, 39, 44, 44, 58, 58, 85, 85, 93, 93, 105, 105, 113, 113, 128, 128, 144, 144, 156, 156, 174, 174, 184, 184, 204, 204, 222, 222, 228, 228, 244, 244, 255, 255, 276, 276, 306, 306, 324, 324, 355, 355, 365, 365, 369, 369, 405, 405, 413, 413, 432, 432, 439, 439, 453, 453, 474, 474, 507, 507, 521, 521, 532, 532, 551, 551, 567, 567, 589, 589, 626, 626, 698, 698, 722, 722, 753, 753, 779, 779, 995, 995, 1012, 1012, 1042, 1042, 1073, 1073, 1093, 1093, 1132, 1132, 1179, 1179, 1204, 1204, 1227, 1227, 1261, 1261, 1275, 1275, 1326, 1326], "q = (1/2, 1/2, 0)": [30, 54, 58, 61, 65, 70, 78, 81, 82, 89, 97, 100, 105, 106, 116, 122, 130, 132, 138, 143, 146, 150, 155, 159, 163, 175, 177, 183, 185, 190, 206, 209, 216, 224, 240, 246, 268, 270, 282, 295, 307, 311, 324, 332, 348, 358, 364, 368, 375, 377, 404, 407, 408, 412, 423, 433, 438, 440, 449, 455, 457, 479, 483, 496, 504, 513, 525, 531, 538, 540, 548, 558, 581, 595, 615, 622, 700, 704, 717, 738, 740, 768, 772, 793, 901, 943, 960, 1016, 1034, 1058, 1084, 1088, 1101, 1105, 1133, 1146, 1170, 1185, 1189, 1202, 1220, 1255, 1258, 1272, 1281, 1299, 1322, 1352], "q = (1, 0, 0)": [34, 40, 48, 49, 56, 59, 62, 68, 70, 72, 84, 96, 105, 110, 118, 119, 125, 127, 136, 138, 151, 153, 166, 171, 173, 178, 188, 194, 201, 205, 214, 221, 233, 234, 245, 246, 259, 264, 278, 279, 303, 309, 323, 324, 350, 358, 363, 368, 379, 383, 408, 409, 409, 410, 421, 430, 437, 438, 452, 453, 457, 474, 476, 496, 499, 512, 524, 524, 531, 538, 542, 548, 581, 594, 616, 624, 703, 711, 722, 737, 744, 768, 778, 793, 901, 935, 951, 1014, 1034, 1056, 1081, 1083, 1088, 1094, 1127, 1141, 1167, 1179, 1190, 1197, 1235, 1236, 1272, 1274, 1296, 1311, 1327, 1342], "q = (1/2, 1/2, 1/2)": [35, 44, 55, 64, 68, 70, 75, 80, 84, 89, 94, 102, 105, 112, 115, 122, 130, 132, 138, 141, 146, 150, 152, 161, 165, 174, 178, 182, 187, 189, 204, 209, 216, 224, 240, 245, 265, 274, 286, 292, 304, 311, 324, 332, 352, 357, 362, 368, 374, 376, 404, 405, 409, 412, 429, 431, 435, 440, 449, 455, 465, 468, 483, 494, 514, 516, 522, 524, 537, 540, 548, 558, 586, 589, 617, 622, 702, 702, 723, 727, 749, 762, 775, 793, 915, 917, 982, 1002, 1040, 1057, 1085, 1088, 1101, 1105, 1136, 1142, 1174, 1179, 1193, 1201, 1221, 1255, 1258, 1272, 1280, 1302, 1321, 1352], "q = (1, 0, 1/2)": [36, 36, 45, 45, 59, 59, 64, 64, 77, 77, 87, 87, 107, 107, 121, 121, 122, 122, 136, 136, 152, 152, 170, 170, 176, 176, 190, 190, 202, 202, 219, 219, 234, 234, 246, 246, 261, 261, 278, 278, 306, 306, 324, 324, 354, 354, 365, 365, 381, 381, 408, 408, 409, 409, 426, 426, 437, 437, 452, 452, 464, 464, 486, 486, 512, 512, 520, 520, 533, 533, 546, 546, 587, 587, 621, 621, 706, 706, 729, 729, 755, 755, 788, 788, 912, 912, 984, 984, 1049, 1049, 1082, 1082, 1091, 1091, 1134, 1134, 1173, 1173, 1194, 1194, 1236, 1236, 1273, 1273, 1302, 1302, 1336, 1336]}, "dispersion_cm-1": {"(ζ, 0, 0)": {"ζ = 0": [0, 0, 0, 25, 30, 44, 47, 49, 62, 67, 81, 86, 95, 97, 99, 107, 112, "…", 1263, 1275, 1290, 1326, 1338], "ζ = 1/2*": [36, 41, 47, 58, 63, 64, 70, 73, 85, 88, 93, 95, 100, 101, 104, "…", 1268, 1295, 1298, 1328, 1340], "ζ = 1": [34, 40, 48, 49, 56, 59, 62, 68, 70, 72, 84, 96, 105, 110, 118, "…", 1274, 1296, 1311, 1327, 1342]}, "(0, ζ, 0)": {"ζ = 0": [0, 0, 0, 28, 30, 45, 48, 49, 62, 66, 81, 86, 94, 98, 100, 107, 112, "…", 1268, 1275, 1297, 1299, 1341], "ζ = 1/2*": [35, 40, 44, 48, 58, 66, 74, 77, 84, 90, 92, 94, 98, 105, 113, "…", 1270, 1285, 1308, 1316, 1339], "ζ = 1": [34, 40, 48, 49, 56, 59, 62, 68, 70, 72, 84, 96, 105, 110, 118, "…", 1274, 1296, 1311, 1327, 1342]}, "(0, 0, ζ)": {"ζ = 0": [0, 0, 0, 25, 32, 44, 47, 49, 62, 67, 82, 86, 95, 97, 103, 107, 112, "…", 1261, 1261, 1275, 1276, 1326, 1326], "ζ = 1/4*": [9, 15, 21, 29, 29, 43, 46, 48, 57, 65, 82, 87, 92, 96, 104, "…", 1261, 1261, 1275, 1275, 1326, 1326], "ζ = 1/2": [20, 20, 27, 27, 39, 39, 45, 45, 58, 58, 85, 85, 93, 93, 105, 105, 113, 113, 128, 128, 144, 144, 156, 156, 174, 174, 184, 184, 204, 204, "…", 1204, 1204, 1227, 1227, 1261, 1261, 1275, 1275, 1326, 1326]}}, "density_of_states": {"bin_width_cm-1": 100, "percent_of_modes": [12, 16, 10, 9, 13, 9, 2, 7, 0, 3, 6, 6, 5, 3]}, "mean_frequency_cm-1": 516, "mean_frequency_by_element_cm-1": {"Zn": 184, "P": 645, "O": 529}, "debye_temperature_of_the_mean_frequency_K": 990, "widest_gap_cm-1": 108, "branch_groups": [{"branches": 42, "range_cm-1": [0, 312], "kinetic_energy_percent": {"O": 60, "Zn": 26, "P": 14}}, {"branches": 2, "range_cm-1": [321, 332], "kinetic_energy_percent": {"O": 87}}, {"branches": 6, "range_cm-1": [348, 383], "kinetic_energy_percent": {"O": 85, "P": 10}}, {"branches": 22, "range_cm-1": [401, 573], "kinetic_energy_percent": {"O": 73, "P": 24}}, {"branches": 2, "range_cm-1": [580, 595], "kinetic_energy_percent": {"O": 65, "P": 33}}, {"branches": 2, "range_cm-1": [615, 628], "kinetic_energy_percent": {"O": 75, "P": 23}}, {"branches": 8, "range_cm-1": [695, 793], "kinetic_energy_percent": {"P": 55, "O": 45}}, {"branches": 6, "range_cm-1": [901, 1062], "kinetic_energy_percent": {"O": 81, "P": 19}}, {"branches": 4, "range_cm-1": [1070, 1106], "kinetic_energy_percent": {"O": 83, "P": 17}}, {"branches": 2, "range_cm-1": [1127, 1147], "kinetic_energy_percent": {"O": 82, "P": 18}}, {"branches": 4, "range_cm-1": [1167, 1207], "kinetic_energy_percent": {"O": 76, "P": 24}}, {"branches": 8, "range_cm-1": [1219, 1352], "kinetic_energy_percent": {"O": 58, "P": 42}}], "zero_point_energy_meV_per_atom": 96.0, "vibrational_free_energy_meV_per_atom": {"50 K": 96, "100 K": 94, "200 K": 85, "298 K": 69, "600 K": -8, "1000 K": -161}, "vibrational_entropy_J_per_K_mol_atoms": {"50 K": 2.0, "100 K": 5.5, "200 K": 12.2, "298 K": 17.8, "600 K": 30.8, "1000 K": 42.3}, "isochoric_heat_capacity_J_per_K_mol_atoms": {"50 K": 3.4, "100 K": 7.0, "200 K": 12.4, "298 K": 15.8, "600 K": 21.1, "1000 K": 23.3}, "isochoric_specific_heat_at_298_K_J_per_g_K": 0.639, "mean_on_site_force_constant_N_per_m": {"Zn": 189, "P": 1047, "O": 404}, "rms_displacement_along_one_axis_at_298_K_Å": {"Zn": 0.115, "P": 0.1, "O": 0.141}, "rms_displacement_along_one_axis_at_0_K_Å": {"Zn": 0.047, "P": 0.044, "O": 0.066}, "rms_displacement_by_axis_at_298_K_Å": {"Zn": {"a": 0.109, "b": 0.111, "c": 0.122}, "P": {"a": 0.1, "b": 0.101, "c": 0.099}, "O": {"a": 0.143, "b": 0.144, "c": 0.137}}}, "structure": {"cell": {"a": 7.658, "b": 7.628, "c": 16.346, "beta": 92.07}, "sites": [["Zn", "4a", 0, 0.0993, 0], ["Zn", "4a", 0.0896, 0.1937, 0.2155], ["P", "4a", 0.176, 0.2105, 0.7435], ["P", "4a", 0.1893, 0.4806, 0.3554], ["P", "4a", 0.4108, 0.0176, 0.9727], ["P", "4a", 0.4153, 0.2705, 0.108], ["O", "4a", 0.0016, 0.4328, 0.3895], ["O", "4a", 0.0361, 0.3027, 0.6817], ["O", "4a", 0.1177, 0.0316, 0.7657], ["O", "4a", 0.1542, 0.3242, 0.8235], ["O", "4a", 0.2195, 0.3607, 0.2857], ["O", "4a", 0.2204, 0.0371, 0.9563], ["O", "4a", 0.2331, 0.2084, 0.1201], ["O", "4a", 0.3212, 0.4926, 0.4238], ["O", "4a", 0.3515, 0.2314, 0.7088], ["O", "4a", 0.4501, 0.4618, 0.0974], ["O", "4a", 0.478, 0.1515, 0.506], ["O", "4a", 0.4881, 0.1711, 0.0307]], "relaxed_in": "r²SCAN", "starting_structure": "a measured one from the Crystallography Open Database"}, "ground_state": {"method": "r²SCAN", "program": "dft", "energy_above_hull_meV_per_atom": 15, "magnetic_order": "none"}, "notes_on_the_results": {"notes": ["For the interpolation, each force constant, apart from the dipoles' part, which is summed by Ewald's method, is shared among its pair's periodic images, with weights that fall as the seventh power of their distance, and the shares are then adjusted to meet Born and Huang's conditions of rotational invariance and zero stress. That leaves the modes at the superlattice's own wavevectors as they were calculated.", "The zone's boundary is listed only where a wave doubles the cell. The softest mode there has 51% of its kinetic energy on O, 26% on Zn and 23% on P, and moves the atoms mostly along b. O moves furthest.", "The dispersion's lines are in the reciprocal axes of the conventional cell, and run from Γ up to the wave that doubles the primitive cell. A point with * is interpolated, which is least sure for the lowest branches, and can make a real mode imaginary, or an imaginary one real. At ζ = 0 the longitudinal modes have their shift for that direction. Only the lowest and the highest modes are listed, and … stands for the rest.", "The remaining notes are on the crystal's structure and ground state.", "The crystal lies 15 meV per atom above another structure of this formula, a measured one (COD 1007095) in space group C2/c."]}, "run_times": {"this_property": ["r²SCAN single point, 489 runs: from 11 s (36 atoms, 64 k-points) to 2.5 min (72 atoms, 32 k-points) on 16 vCPUs, summing to 5.8 h.", "r²SCAN DFPT permittivity and Born charges with their ground state (36 atoms, 18 k-points, further k-points of its own for the field's response): 31 s on 16 vCPUs (Intel Xeon).", "phonopy, phonon spectrum and thermal properties from given force constants (36 atoms): 15 s on 4 vCPUs (AMD EPYC).", "phonopy, phonon spectrum and thermal properties from given force constants (36 atoms): 2.0 min on 1 vCPU (Intel Xeon).", "phonopy, phonon density of states from given force constants (36 atoms): 29 s on 1 vCPU (Intel Xeon).", "phonopy, phonon dispersion from given force constants (36 atoms): 2 s on 1 vCPU (Intel Xeon).", "Together these used 93 vCPU-hours."]}}